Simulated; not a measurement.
{"formula": "SrAl2Ge2", "space_group": "P-3m1", "property": "vacancy", "of": {"defect": "Al vacancy", "charge": 0}, "method": {"name": "r²SCAN supercell, relaxed in a fixed cell", "program": "dft", "known_error": "In 25 pure metals the vacancy's energy was 0.3 eV from the measured one on average and up to 1.1 eV off; no alloy or metallic compound was checked, and of magnetic compounds only two oxides, whose O vacancies were 0.3 and 0.9 eV too high."}, "notes": ["It is in a supercell of 50 atoms that repeats every 10.5 Å.", "Its cell was run without spin, so no moment was looked for. The defect shifts the Fermi level of so small a cell, so the energy can lie 0.5 eV above a lone defect's.", "In the compound the chemical potential of Al is at most its element's, and wherever it is lower, the vacancy costs less by as much."], "caution": "The crystal's structure or ground state is in some doubt; see the notes after the results.", "values": {"formation_energy_with_its_atom_put_in_its_element_eV": 2.32, "the_same_with_no_atom_moved_eV": 2.45, "element_as": "fcc Al (space group Fm-3m)", "change_of_net_moment_muB": null}, "structure": {"cell": {"a": 4.226, "c": 7.472}, "sites": [["Sr", "1a", 0, 0, 0], ["Al", "2d", "1/3", "2/3", 0.3762], ["Ge", "2d", "1/3", "2/3", 0.7265]], "relaxed_in": "r²SCAN", "starting_structure": "a calculated one from the Materials Project"}, "ground_state": {"method": "r²SCAN", "program": "dft", "energy_above_hull_meV_per_atom": 0, "magnetic_order": "none"}, "notes_on_the_results": {"notes": ["Relaxing moves the nearest atoms: 4 Ge by between 0.04 Å inwards and 0.07 Å outwards; 3 Al by 0.11 Å inwards.", "A learned potential (PET-OMat) gave DFT its first guess, and found no other low minimum by pushing the atoms around this vacancy.", "The remaining notes are on the crystal's structure and ground state.", "Learned potentials relaxed some other structures of this formula and put them higher, and DFT didn't calculate them, so one may still be lower.", "The ground state's bands, in r²SCAN, touch or overlap only slightly, and that functional can close a real gap."]}, "run_times": {"this_property": ["The learned potential PET-OMat, relaxations of a supercell with a vacancy (49 atoms, 1 defect position): 25 s on 16 vCPUs (AMD EPYC).", "r²SCAN relaxation in a fixed cell, 2 runs (18 k-points, 4 steps): 35 s (50 atoms) and 40 s (49 atoms) on 16 vCPUs (AMD EPYC).", "r²SCAN single point, 3 runs: from 22 s (5 atoms, 1,500 k-points) to 2.9 min (49 atoms, 150 k-points) on 16 vCPUs (AMD EPYC), summing to 3.6 min.", "r²SCAN single point (5 atoms, 180 k-points): 12 s on 4 vCPUs (AMD EPYC).", "Together these used 86 vCPU-minutes.", "Its runs, timed or not, include those on the perfect crystal, but not any shared ones behind its element's energy."]}}